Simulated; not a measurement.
{"formula": "SiC", "space_group": "P6_3mc", "property": "core-level binding energy in X-ray photoemission", "of": {"line": "C 1s"}, "method": {"name": "HSE06 without the valence electrons' spin–orbit coupling, with a core electron taken out of one atom in a supercell of 72 atoms, and the valence electrons relaxed (ΔSCF)", "program": "our DFT code", "known_error": "In our tests without moments, this calculation in HSE06 missed 25 measured lines of B to Ti by 0.45 eV on average, mostly on the low side."}, "notes": ["The hole leaves the supercell charged. Our DFT code adds 0.34 eV for its periodic images, with the electrons' permittivity of 6.5 to 6.8 that it gives in r²SCAN.", "Counted from the valence band's top, an energy tells as much of that top as of the atom's charge, and a spectrum that is counted from the Fermi level would lie higher.", "The energies are the calculation's own, with no measured line to set their scale. In the supercell, our DFT code's search for a lower state of the electrons was off. Satellites, vibrations and surfaces are left out.", "The remaining notes are on the crystal's structure and ground state.", "The gap in r²SCAN is typically 20 to 30% too narrow, by our tests."], "caution": "The crystal's structure or ground state is in some doubt; see the notes after the results.", "values": {"binding_energy_from_the_valence_band_top_eV": 280.93, "counted_from": "the valence band's top"}, "structure": {"cell": {"a": 3.075, "c": 5.048}, "sites": [["Si", "2b", "1/3", "2/3", 0], ["C", "2b", "1/3", "2/3", 0.3758]], "relaxed_in": "r²SCAN", "starting_structure": "a measured one from the Crystallography Open Database"}, "ground_state": {"method": "r²SCAN", "program": "our DFT code", "energy_above_hull_meV_per_atom": 0, "magnetic_order": "none"}, "notes_on_the_results": {"notes": ["The same calculation in plain r²SCAN gives 281.66 eV. Part of that difference is the core's own, and alike in all of the element's crystals.", "The remaining notes are on the crystal's structure and ground state.", "Another structure of this formula is level with the crystal within the error of its estimate. The estimate rests on a stored DFT result in VASP's r²SCAN, shifted by a fit to the scale of our DFT code's r²SCAN. Only the shift depends on a structure that a learned potential relaxed."]}, "run_times": {"this_property": ["Our DFT code, HSE06 single point (4 atoms, 144 k-points): 5 s on 16 vCPUs (AMD EPYC).", "Our DFT code, r²SCAN DFPT permittivity and Born charges with their ground state (4 atoms, 600 k-points, further k-points of its own for the field's response): 9 s on 4 vCPUs (AMD EPYC).", "pydefect, image-charge correction: 2 s on 4 vCPUs (AMD EPYC).", "Our DFT code, HSE06 ΔSCF core-level binding energy from a ground state and a spin-polarised core-hole run (72 atoms, 2×2×2 k-mesh): 6.7 min on 16 vCPUs (AMD EPYC).", "Our DFT code, r²SCAN single point (4 atoms, 144 k-points): 4 s on 4 vCPUs (AMD EPYC).", "Our DFT code, r²SCAN ΔSCF core-level binding energy from a ground state and a spin-polarised core-hole run (72 atoms, 2×2×2 k-mesh): 30 s on 16 vCPUs (AMD EPYC).", "Together these used 2.0 vCPU-hours."]}}